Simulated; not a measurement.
{"formula": "C8H13NO5S", "space_group": "Cmc2_1", "property": "Bader charges", "method": {"name": "r²SCAN+rVV10, with Bader's analysis of the density", "program": "our DFT code", "known_error": "In our tests on over 100 crystals, our DFT code's and VASP's mean charges of an element differed by 0.01 e in the median, and by about 0.3 e at most, in perchlorates, where our DFT code's match a calculation with all the electrons."}, "notes": ["Sites are numbered by element in the order of the structure's list, and are given only where an element's atoms differ by 0.05 e or more.", "A Bader charge is not an oxidation state: in a salt it's usually smaller, and in an alloy it also counts how the atoms share the space.", "Our own script averages the atoms' charges, and gives any maximum of the density on a bond between two like atoms of a non-metal or metalloid to those atoms.", "The remaining notes are on the crystal's structure and ground state.", "In a crystal of molecules, the gap in r²SCAN+rVV10 was typically 35 to 45% narrower than by G₀W₀ in our tests."], "values": {"mean_charges_e": {"C": 0.57, "H": 0.1, "O": -1.22, "N": -1.09, "S": 1.33}, "charges_of_unlike_sites_e": {"C1": 0.39, "C2": -0.17, "C3": 1.63, "C4": 0.43, "H1": 0.43, "H2": 0.09, "H3": 0.11, "H4": 0.07, "H5": 0.06, "H6": 0.06, "H7": 0.06, "O1": -1.34, "O2": -1.23, "O3": -1.15}, "mean_basin_volumes_Å3": {"C": 7.4, "H": 5.9, "O": 16.5, "N": 12.0, "S": 14.3}}, "structure": {"cell": {"a": 19.293, "b": 8.072, "c": 6.377}, "sites": [["C", "8b", 0.0619, 0.2104, 0], ["C", "8b", 0.0704, 0.332, 0.1818], ["C", "8b", 0.1251, 0.2193, 0.8611], ["C", "8b", 0.2435, 0.1541, 0.8396], ["H", "4a", 0, 0.1813, 0.7452], ["H", "8b", 0.0606, 0.0842, 0.0651], ["H", "8b", 0.0705, 0.4613, 0.1312], ["H", "8b", 0.1165, 0.3048, 0.2744], ["H", "8b", 0.218, 0.4065, 0.4375], ["H", "8b", 0.2371, 0.0906, 0.69], ["H", "8b", 0.2412, 0.2178, 0.3113], ["O", "4a", 0, 0.1285, 0.4265], ["O", "8b", 0.1283, 0.2818, 0.6889], ["O", "8b", 0.1797, 0.1479, 0.9559], ["N", "4a", 0, 0.2496, 0.8799], ["S", "4a", 0, 0.3088, 0.368]], "relaxed_in": "r²SCAN+rVV10", "starting_structure": "a measured one from the Crystallography Open Database"}, "ground_state": {"method": "r²SCAN+rVV10", "program": "our DFT code", "energy_above_hull_meV_per_atom": 234, "magnetic_order": "none"}, "notes_on_the_results": {"notes": ["The remaining notes are on the crystal's structure and ground state.", "Its volume ends 7% smaller than in the measured structure from which it began. The calculation leaves out thermal and zero-point expansion."]}, "run_times": {"this_property": ["Our DFT code, r²SCAN+rVV10 single point with Bader charges (56 atoms, 80 k-points): 29 s on 16 vCPUs (AMD EPYC)."]}}